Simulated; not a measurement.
{"formula": "CuScSnSe2S", "space_group": "Cmcm", "property": "orbital make-up of the electronic states", "method": {"name": "r²SCAN, with Löwdin's projections of the states", "program": "our DFT code", "known_error": "In our tests on 61 crystals, our DFT code and VASP agreed within 0.05 eV on a centre and 1 point on a share nine times in ten, but another choice of orbitals often changes a share by 10 to 60% of itself, and typically moves a centre by 0.1 eV, or by 0.3 for an early metal's d and 0.7 for a metal's p."}, "notes": ["Our DFT code projects the states on free atoms' orbitals, made orthogonal by Löwdin's method, and our own script averages over energy, so counts and shares are approximate.", "A shell's centre is the mean energy of the middle 80% of its filled states, over all its element's atoms, and its marks are the means around their 10% and 90% points. Its count includes its share of the bonds, so a formally empty shell has one too.", "Energies are from the valence-band top, and states are counted down to −12 eV, or −17 for Sc 3d, Sn 5s, Sn 5p, Se 4p and S 3p. A shell may have gaps between its marks, so its centre is a mean and needn't be a level. Weight in a distant band can pull a mark far out, and the centre too.", "The shares of the highest filled and the lowest empty state are means over any states that are degenerate with them. Those within 0.3 eV can differ, since a flatter band nearby can outweigh that state.", "The rest of the states lies in shells that aren't named, such as most elements' outer s, or in no orbital, as between the atoms. Most metals' empty p shells aren't projected on, so their neighbours' counts and shares take in part of that weight.", "The d shell of Sc is wide enough to take in part of the neighbours' states, so its weight in the filled states can be too high.", "These states are calculated without spin–orbit coupling, which would split Se 4p and Sn 5p.", "The remaining notes are on the crystal's structure and ground state.", "r²SCAN puts Cu's and Ag's filled d levels too high, so such a compound's gap is typically 0.6 to 1.1 eV too narrow, and can close."], "structure": {"cell": {"a": 3.887, "b": 13.186, "c": 9.775}, "sites": [["Cu", "4c", 0, 0.4755, 0.25], ["Sc", "4a", 0, 0, 0], ["Sn", "4c", 0, 0.7403, 0.25], ["Se", "8f", 0, 0.3604, 0.0574], ["S", "4c", 0, 0.0724, 0.25]], "relaxed_in": "r²SCAN", "starting_structure": "a calculated one from the Open Quantum Materials Database"}, "values": {"filled_shells": {"Cu 3d": {"electrons_per_atom": 9.7, "centre_eV": -2.36, "lower_mark_eV": -4.0, "upper_mark_eV": -1.0}, "Sc 3d": {"electrons_per_atom": 1.7, "centre_eV": null, "lower_mark_eV": null, "upper_mark_eV": -1.0}, "Sn 5s": {"electrons_per_atom": 1.9, "centre_eV": -6.07, "lower_mark_eV": -8.3, "upper_mark_eV": -1.7}, "Sn 5p": {"electrons_per_atom": 1.5, "centre_eV": null, "lower_mark_eV": null, "upper_mark_eV": -1.5}, "Se 4p": {"electrons_per_atom": 4.7, "centre_eV": -2.95, "lower_mark_eV": -5.3, "upper_mark_eV": -1.0}, "S 3p": {"electrons_per_atom": 4.8, "centre_eV": -3.87, "lower_mark_eV": -6.0, "upper_mark_eV": -1.0}}, "shares_within_0.3_eV_of_the_valence_band_top_percent": {"Se 4p": 30, "Cu 3d": 26, "S 3p": 25, "Sn 5s": 9, "Sc 3d": 5, "Sn 5p": 2, "the rest": 3}, "shares_within_0.3_eV_of_the_conduction_band_bottom_percent": {"Sc 3d": 51, "Sn 5p": 30, "Se 4p": 7, "Cu 3d": 2, "S 3p": 1, "the rest": 10}, "shares_of_the_highest_filled_state_percent": {"Se 4p": 28, "Cu 3d": 26, "S 3p": 25, "Sn 5s": 17, "Sn 5p": 1, "the rest": 4}, "shares_of_the_lowest_empty_state_percent": {"Sc 3d": 46, "Sn 5p": 35, "Se 4p": 5, "Cu 3d": 2, "S 3p": 1, "the rest": 11}}, "ground_state": {"method": "r²SCAN", "program": "our DFT code", "energy_above_hull_meV_per_atom": 61, "magnetic_order": "none"}, "notes_on_the_results": {"notes": ["Part of Sc 3d lies far down, among the s bands, which pull its lower mark down to −9.3 eV, and can pull its centre too, which comes out at −3.01 eV, so neither is given as a value.", "Part of Sn 5p lies far down, among the s bands, which pull its lower mark down to −13.2 eV, and can pull its centre too, which comes out at −4.91 eV, so neither is given as a value."]}, "run_times": {"this_property": ["Our DFT code, r²SCAN single point with density of states (12 atoms, 147 k-points, 1,350-point k-mesh for the density of states): 39 s on 16 vCPUs (AMD EPYC)."]}}